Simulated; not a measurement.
{"formula": "K3ZnNi2F9", "space_group": "P4/mmm", "property": "band gap", "method": {"name": "HSE06, without phonons or spin–orbit coupling", "program": "dft", "known_error": "In our tests on 44 magnetic insulators of 3d metals, HSE06 missed the measured gap, mostly an edge of absorption, by 0.7 eV on average, and was usually too wide."}, "notes": ["Whether the gap is direct is judged in the zone of the magnetic cell, which is twice as large as the crystal's primitive cell and folds its bands.", "Excitations within a partly filled d shell can absorb light far below this gap.", "The remaining notes are on the crystal's structure and ground state.", "r²SCAN+U can choose the wrong magnetic order, or give one to a crystal that really has none."], "values": {"band_gap_eV": 6.3, "gap_type": "direct", "least_direct_gap_eV": 6.3, "sizes_of_the_largest_moments_within_atomic_spheres_μB": {"Ni": 1.75}}, "structure": {"cell": {"a": 4.024, "c": 12.082}, "sites": [["K", "1a", 0, 0, 0], ["K", "2g", 0, 0, 0.3315], ["Zn", "1d", 0.5, 0.5, 0.5], ["Ni", "2h", 0.5, 0.5, 0.1661], ["F", "1c", 0.5, 0.5, 0], ["F", "2e", 0, 0.5, 0.5], ["F", "2h", 0.5, 0.5, 0.3317], ["F", "4i", 0, 0.5, 0.1661]], "relaxed_in": "r²SCAN+U (U = 2.4 eV on Ni)", "starting_structure": "a calculated one, made by putting other elements into a structure from the Materials Project or the Crystallography Open Database and relaxing it with the learned potential PET-OMat"}, "ground_state": {"method": "r²SCAN+U", "program": "dft", "energy_above_hull_meV_per_atom": 1, "band_gap_eV": 4.79, "magnetic_order": "antiferromagnetic"}, "run_times": {"this_property": ["HSE06 single point with band energies (30 atoms, 25 k-points, bands at 4 k-points, spin-polarised): 53 s on 16 vCPUs (AMD EPYC)."]}}